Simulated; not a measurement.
{"formula": "ScZr2Cu", "space_group": "Immm", "property": "orbital make-up of the electronic states", "method": {"name": "r²SCAN, with Löwdin's projections of the states", "program": "our DFT code", "known_error": "In our tests on 61 crystals, our DFT code and VASP agreed within 0.05 eV on a centre and 1 point on a share nine times in ten, but another choice of orbitals often changes a share by 10 to 60% of itself, and typically moves a centre by 0.1 eV, or by 0.3 for an early metal's d and 0.7 for a metal's p."}, "notes": ["Our DFT code projects the states on free atoms' orbitals, made orthogonal by Löwdin's method, and our own script averages over energy, so counts and shares are approximate.", "A shell's centre is the mean energy of the middle 80% of its filled states, over all its element's atoms, and its marks are the means around their 10% and 90% points. Its count includes its share of the bonds, so a formally empty shell has one too.", "Energies are from the Fermi level, and states are counted down to −12 eV, or −17 for Sc 3d and Zr 4d. A shell may have gaps between its marks, so its centre is a mean and needn't be a level. Weight in a distant band can pull a mark far out, and the centre too.", "Densities of states are of both spins, and are converged to about 5%, except beside narrow peaks and in dips. Those at the Fermi level are averaged over about 0.1 eV, so beside a steep edge they take in its tail.", "The rest of the states lies in shells that aren't named, such as most elements' outer s, or in no orbital, as between the atoms. Most metals' empty p shells aren't projected on, so their neighbours' counts and shares take in part of that weight.", "The d shell of Sc is wide enough to take in part of the neighbours' states, so its weight in the filled states and at the Fermi level can be too high."], "caution": "The crystal's structure or ground state is in some doubt; see the notes after the results.", "values": {"filled_shells": {"Sc 3d": {"electrons_per_atom": 1.8, "centre_eV": -1.51, "lower_mark_eV": -3.6, "upper_mark_eV": -0.2}, "Zr 4d": {"electrons_per_atom": 3.3, "centre_eV": -1.52, "lower_mark_eV": -3.5, "upper_mark_eV": -0.3}, "Cu 3d": {"electrons_per_atom": 9.7, "centre_eV": -3.34, "lower_mark_eV": -3.7, "upper_mark_eV": -2.5}}, "states_at_the_fermi_level_per_eV_per_atom": 0.89, "mean_states_per_eV_per_atom_in_ranges_from_the_fermi_level": {"−1.5 to 0 eV": 0.93, "−0.3 to 0 eV": 0.83, "0 to 0.3 eV": 0.82, "0 to 1.5 eV": 1.17}, "shares_at_the_fermi_level_percent": {"Zr 4d": 58, "Sc 3d": 21, "Cu 3d": 4, "the rest": 16}, "states_at_the_fermi_level_per_eV_per_atom_of_its_element": {"Sc 3d": 0.76, "Zr 4d": 1.03, "Cu 3d": 0.16}}, "structure": {"cell": {"a": 3.285, "b": 4.797, "c": 10.413}, "sites": [["Sc", "2a", 0, 0, 0], ["Zr", "4j", 0.5, 0, 0.2877], ["Cu", "2c", 0.5, 0.5, 0]], "relaxed_in": "r²SCAN", "starting_structure": "a calculated one from the Alexandria database"}, "ground_state": {"method": "r²SCAN", "program": "our DFT code", "energy_above_hull_meV_per_atom": 85, "magnetic_order": "none"}, "notes_on_the_results": {"notes": ["Within 1.5 eV of the Fermi level the density of states, per eV and atom and averaged over about 0.1 eV, is highest (1.70) at +0.75 eV. Within 1.5 eV of the Fermi level it is lowest (0.62) at −1.40 eV.", "The remaining notes are on the crystal's structure and ground state.", "Another structure of this formula, one from Alexandria in space group I4/mmm, lies 35 meV per atom below the crystal."]}, "run_times": {"this_property": ["Our DFT code, r²SCAN single point with density of states (4 atoms, 11×11×11 k-mesh, 21×21×21 k-mesh for the density of states): 25 s on 16 vCPUs (Intel Xeon)."]}}